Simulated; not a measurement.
{"formula": "HfPt5Si", "space_group": "P4/mmm", "property": "band gap", "method": {"name": "HSE06, without phonons or spin–orbit coupling, but for the values that name the coupling", "program": "dft", "known_error": "In our tests HSE06 closed several narrow gaps, of up to 0.3 eV, and an optical one of 0.75 eV. A zero can also be false where the real crystal has a lower symmetry."}, "values": {"band_gap_eV": 0.0, "band_gap_with_spin_orbit_eV": 0.0}, "structure": {"cell": {"a": 3.998, "c": 6.92}, "sites": [["Hf", "1a", 0, 0, 0], ["Pt", "1c", 0.5, 0.5, 0], ["Pt", "4i", 0, 0.5, 0.2896], ["Si", "1d", 0.5, 0.5, 0.5]], "relaxed_in": "r²SCAN", "starting_structure": "a guess, made by putting other elements into another crystal's structure, and relaxing or resizing it with learned potentials"}, "ground_state": {"method": "r²SCAN", "program": "dft", "energy_above_hull_meV_per_atom": 0, "band_gap_eV": 0.0, "band_gap_with_spin_orbit_eV": 0.0, "magnetic_order": "none"}, "notes_on_the_results": {"notes": ["When HSE06 is made self-consistent with spin–orbit coupling, there is still no gap."]}, "run_times": {"this_property": ["HSE06 single point with band energies (7 atoms, 128 k-points, bands at 3 k-points): 12 s on 16 vCPUs (AMD EPYC).", "r²SCAN+SOC single point with band energies (7 atoms, 294 k-points, with a search for the band edges over many further k-points): 10 s on 16 vCPUs (AMD EPYC).", "HSE06+SOC single point with band energies (7 atoms, 128 k-points, bands at 2 k-points): 2.0 min on 16 vCPUs (AMD EPYC).", "Together these used 38 vCPU-minutes."]}}